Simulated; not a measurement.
{"formula": "La2RuCu2", "space_group": "C2/m", "property": "optical response and colour of a metal", "method": {"name": "r²SCAN", "program": "dft", "known_error": "In our tests on 21 metals, its reflectance near 633 nm missed the measured one by 4 percentage points in the median, but by 19 to 28 in copper, TiN and AuAl₂, and in an earlier test by 38 in VN."}, "notes": ["The spectrum is that of independent particles, without local fields or spin–orbit coupling. The free electrons' damping isn't calculated, but taken as 0.1 eV. The transitions between bands are smeared by 0.1 eV, and their lifetimes, which would smooth peaks and dips, are left out.", "A reflectance is a flat surface's at normal incidence, and the colour is that of its mirror reflection in daylight. They and ε are means over polarisations. The film is free-standing and has that mean ε, and the sunlight is AM1.5G. The sphere is far smaller than the wavelength, and a value for a range is a mean over photon energy.", "r²SCAN puts the filled d bands of Cu too high, so any transitions from them begin too low, in a true metal by some tenths of an eV. r²SCAN misplaces the f levels of La, so the transitions from or to them are unreliable.", "The lowest plasmon is taken as the first energy at which ε₁ rises through zero with an ε₂ under 2, or under 5 if that zero is sharp. The strongest peak of energy loss can lie far higher. Over 8 eV ε₁ often grazes zero, so the plasmon can be many eV wide, and another zero could have counted. Its energy hasn't been tested against measurement."], "structure": {"cell": {"a": 10.881, "b": 4.046, "c": 11.648, "beta": 117.65}, "sites": [["La", "4i", 0.0711, 0, 0.3659], ["La", "4i", 0.2131, 0, 0.1249], ["Ru", "4i", 0.2772, 0, 0.7034], ["Cu", "4i", 0.3799, 0, 0.4142], ["Cu", "4i", 0.4885, 0, 0.1026]], "relaxed_in": "r²SCAN", "starting_structure": "a calculated one from the Alexandria database"}, "values": {"unscreened_plasma_energy_of_free_electrons_eV": 2.55, "least_unscreened_plasma_energy_over_polarisations_eV": 2.27, "polarisation_of_plasmon_and_onset": "in the direction in which the crystal conducts best", "lowest_plasmon_eV": 11.04, "interband_onset_eV": null, "reflectance_percent": {"450 nm": 55, "550 nm": 57, "633 nm": 57, "650 nm": 57}, "permittivity_at_633_nm": {"ε1": -0.08, "ε2": 23}, "interband_ε2": {"0.5 eV": 57, "0.75 eV": 40, "1 eV": 32, "1.25 eV": 28, "1.5 eV": 30, "2 eV": 23, "3 eV": 14, "5 eV": 5.9}, "plasmonic_quality_−ε1/ε2_at_633_nm": 0.0, "colour_CIELAB": {"L*": 80, "a*": -1, "b*": 2, "C*": 3}, "sunlight_absorbed_by_an_opaque_piece_percent": 42, "daylight_through_a_10_nm_film_percent": 21, "width_of_hyperbolic_range_eV": 0.0, "absorption_of_a_small_sphere_in_water_um2_per_um3": {"400 to 700 nm": 15, "700 to 1350 nm": 4.4}, "mean_interband_ε2_from_800_to_2500_nm": 35}, "ground_state": {"method": "r²SCAN", "program": "dft", "energy_above_hull_meV_per_atom": 65, "magnetic_order": "none"}, "notes_on_the_results": {"notes": ["The free electrons' plasma energy is 2.55 eV (2.8 at 55° from a, 2.6 along b and 2.3 at 28° from c). The plasmon is given for light polarised in the direction in which the crystal conducts best. That polarisation's ε₁ first rises through zero at 0.97 eV, but with an ε₂ of 32 that is too damped to count as a plasmon. The lowest zero that is sharp, or has little loss, is the plasmon at 11.04 eV.", "For light polarised in the direction in which the crystal conducts best, the ε₂ of the transitions between bands is already over 1 at 0.3 eV, the lowest energy that is looked at, so no onset is given. A clear window, in which it stays under 1 just above the plasmon, is looked for only where the plasmon lies under 5 eV.", "At 633 nm, by axis, ε is −4.0 + 26i along b, −2.3 + 21i at 38° from c and 6.0 + 22i at 10° from a. Depending on the polarisation, the reflectance runs from 52 to 61%, a contrast of 9 points.", "The absorption of a small sphere of it in water has no strong, clear peak between 0.5 and 5 eV, but rises to 92 μm² per μm³ by 5 eV. The sphere's plasmon needs ε₁ near −3.5 and a small ε₂.", "From 1.55 eV to 2.54 eV, ε₁ is negative for one polarisation and positive for another, and that is the widest of several such stretches. But to count as hyperbolic it has to be larger in size than ε₂ in both, and no such range is 0.05 eV wide. Within that stretch it comes nearest at 2.12 eV, where ε is −4.1 + 21i at 48° from c and 4.1 + 22i at 21° from a."]}, "run_times": {"this_property": ["r²SCAN single point with independent-particle optics (10 atoms, 288 k-points, 144-point k-mesh for the optics, 200 bands, k·p interpolation between the k-points): 61 s on 16 vCPUs (AMD EPYC)."]}}